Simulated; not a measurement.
{"formula": "La2Co3CuGe4", "space_group": "P-4m2", "property": "orbital make-up of the electronic states", "method": {"name": "r²SCAN, with Löwdin's projections of the states", "program": "our DFT code", "known_error": "In our tests on 61 crystals, our DFT code and VASP agreed within 0.05 eV on a centre and 1 point on a share nine times in ten, but another choice of orbitals often changes a share by 10 to 60% of itself, and typically moves a centre by 0.1 eV, or by 0.3 for an early metal's d and 0.7 for a metal's p."}, "notes": ["Our DFT code projects the states on free atoms' orbitals, made orthogonal by Löwdin's method, and our own script averages over energy, so counts and shares are approximate.", "A shell's centre is the mean energy of the middle 80% of its filled states, over all its element's atoms, and its marks are the means around their 10% and 90% points. Its count includes its share of the bonds, so a formally empty shell has one too.", "Energies are from the Fermi level, and states are counted down to −12 eV, or −17 for La 5d, Ge 4s and Ge 4p. A shell may have gaps between its marks, so its centre is a mean and needn't be a level. Weight in a distant band can pull a mark far out, and the centre too.", "Densities of states are of both spins, and are converged to about 5%, except beside narrow peaks and in dips. Those at the Fermi level are averaged over about 0.1 eV, so beside a steep edge they take in its tail.", "The rest of the states lies in shells that aren't named, such as most elements' outer s, or in no orbital, as between the atoms. Most metals' empty p shells aren't projected on, so their neighbours' counts and shares take in part of that weight.", "The d shell of La is wide enough to take in part of the neighbours' states, so its weight in the filled states and at the Fermi level can be too high.", "The f shell of La is empty in the free atom, so its count is mixed in from other states, and its weight in the filled states and at the Fermi level depends much on the projection.", "The remaining notes are on the crystal's structure and ground state.", "r²SCAN puts the magnetic metals Cr, Fe and Co too low in energy beside many of their compounds, so one that has been made can seem unstable, most of all where that element is among its competing phases.", "r²SCAN can give a metal moments that are too large, or that the real one lacks, and can choose the wrong order."], "structure": {"cell": {"a": 4.206, "c": 9.787}, "sites": [["La", "2g", 0, 0.5, 0.2532], ["Co", "1a", 0, 0, 0], ["Co", "2g", 0, 0.5, 0.619], ["Cu", "1b", 0.5, 0.5, 0], ["Ge", "1c", 0.5, 0.5, 0.5], ["Ge", "1d", 0, 0, 0.5], ["Ge", "2g", 0, 0.5, 0.8627]], "relaxed_in": "r²SCAN", "starting_structure": "a calculated one from the Alexandria database"}, "values": {"filled_shells": {"La 5d": {"electrons_per_atom": 2.3, "centre_eV": -2.75, "lower_mark_eV": -8.4, "upper_mark_eV": -0.3}, "La 4f": {"electrons_per_atom": 0.2, "centre_eV": -1.66, "lower_mark_eV": -5.1, "upper_mark_eV": -0.2}, "Co 3d": {"electrons_per_atom": 7.9, "centre_eV": -1.61, "lower_mark_eV": -3.4, "upper_mark_eV": -0.5}, "Cu 3d": {"electrons_per_atom": 9.7, "centre_eV": -3.32, "lower_mark_eV": -4.1, "upper_mark_eV": -2.3}, "Ge 4s": {"electrons_per_atom": 1.4, "centre_eV": -8.75, "lower_mark_eV": -10.4, "upper_mark_eV": -4.5}, "Ge 4p": {"electrons_per_atom": 3.0, "centre_eV": -3.03, "lower_mark_eV": -6.7, "upper_mark_eV": -0.8}}, "states_at_the_fermi_level_per_eV_per_atom": 0.65, "mean_states_per_eV_per_atom_in_ranges_from_the_fermi_level": {"−1.5 to 0 eV": 1.21, "−0.3 to 0 eV": 0.84, "0 to 0.3 eV": 0.61, "0 to 1.5 eV": 0.46}, "shares_at_the_fermi_level_percent": {"Co 3d": 49, "Ge 4p": 21, "La 5d": 18, "La 4f": 3, "Ge 4s": 2, "Cu 3d": 1, "the rest": 6}, "states_at_the_fermi_level_per_eV_per_atom_of_its_element": {"La 5d": 0.6, "La 4f": 0.088, "Co 3d": 1.06, "Cu 3d": 0.089, "Ge 4s": 0.024, "Ge 4p": 0.34}}, "ground_state": {"method": "r²SCAN", "program": "our DFT code", "energy_above_hull_meV_per_atom": 70, "magnetic_order": "antiferromagnetic"}, "notes_on_the_results": {"notes": ["Within 1.5 eV of the Fermi level the density of states, per eV and atom and averaged over about 0.1 eV, is highest (2.11) at −1.05 eV. It stays above half of that from −1.38 to −0.48 eV. Within 1.5 eV of the Fermi level it is lowest (0.26) at the upper end of that range."]}, "run_times": {"this_property": ["Our DFT code, r²SCAN single point with density of states (20 atoms, 144 k-points, 847-point k-mesh for the density of states, spin-polarised): 6.2 min on 16 vCPUs (Intel Xeon)."]}}